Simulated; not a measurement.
{"formula": "MnSeS", "space_group": "R3m", "property": "dielectric response", "method": {"name": "PBEsol+U (U = 3.9 eV on Mn) perturbation theory, at 0 K", "program": "dft", "known_error": "In our tests of PBEsol on magnetic insulators, nearly all with a U, the electronic permittivity was typically 17% above the measured one (17 crystals, whose mean errors ran from 5 to 40%), and the static one typically 15% off, mostly too high, and at worst by about 43% (19, many measured at room temperature), but no tested crystal was made of layers or chains."}, "notes": ["The remaining notes are on the crystal's structure and ground state.", "A non-collinear magnetic order, of which none was calculated, may be lower.", "r²SCAN+rVV10 can choose the wrong magnetic order, or give one to a crystal that really has none."], "caution": "The crystal's structure or ground state is in some doubt; see the notes after the results.", "values": {"static_permittivity": null, "electronic_permittivity": null, "ionic_permittivity": null, "refractive_index": null, "principal_refractive_indices": null, "birefringence": null, "reflectance_below_the_gap": null, "electronic_polarisability_Å3_per_formula_unit": null, "static_permittivity_tensor": null, "electronic_permittivity_tensor": null, "born_charges_e": null, "infrared_active_frequencies_cm-1": null, "permittivity_that_each_adds": null, "other_optical_frequencies_cm-1": null, "highest_polar_longitudinal_frequency_cm-1": null}, "structure": {"cell": {"a": 3.421, "c": 17.693}, "sites": [["Mn", "3a", 0, 0, 0], ["Se", "3a", 0, 0, 0.2501], ["S", "3a", 0, 0, 0.7381]], "relaxed_in": "r²SCAN+rVV10", "starting_structure": "a calculated one from the Alexandria database"}, "ground_state": {"method": "r²SCAN+rVV10", "program": "dft", "energy_above_hull_meV_per_atom": 8, "magnetic_order": "antiferromagnetic"}, "notes_on_the_results": {"notes": ["No permittivity is given. In r²SCAN+rVV10 the gap is under 0.3 eV, so the crystal was relaxed again in PBEsol+U, with a U of 3.9 eV on Mn. These results are for that crystal, and the structure that is given is the one from which it began. The new cell is 10.0% larger, with the space group P1. Any axes, sites and symmetries in these results are that group's. Its largest moment is 4.4 μB, against the ground state's 3.0. In PBEsol+U the crystal has no gap, so it screens a steady field completely.", "The remaining notes are on the crystal's structure and ground state.", "The crystal's relaxation began in space group Cm with 3 atoms in the primitive cell, and ended within 0.03 Å of the higher symmetry of space group R3m.", "In its magnetic order, a distortion strains the crystal by up to 0.4% and shifts atoms by up to 0.02 Å, which is averaged out in the structure that is given.", "Calculated moments can open a gap as narrow as this crystal's in one that is really a metal, as r²SCAN's do in TaSe₂, though a real gap may also be wider."]}, "run_times": {"this_property": ["r²SCAN+U+rVV10 single point, 6 runs (12 atoms, 48 k-points, spin-polarised): 5 to 15 s each on 16 vCPUs, summing to 56 s.", "r²SCAN+U+rVV10 single point, 6 runs (12 atoms, 24 k-points, spin-polarised, light settings): 15 to 21 s each on 4 vCPUs (Intel Xeon), summing to 1.7 min.", "r²SCAN+U+rVV10 search for the lowest filling of the orbitals, 2 runs (12 atoms, spin-polarised, light settings): 27 s (16 k-points) and 28 s (18 k-points) on 4 vCPUs (Intel Xeon).", "r²SCAN+U+rVV10 relaxation, 2 runs (12 atoms, spin-polarised): 72 s (392 k-points, 2 steps) and 2.0 min (180 k-points, 7 steps) on 16 vCPUs (Intel Xeon).", "PBEsol+U single point, 8 runs (12 atoms, spin-polarised): from 9 s (24 k-points, light settings) to 31 s (48 k-points) on 4 vCPUs (Intel Xeon), summing to 3.1 min.", "PBEsol+U single point (12 atoms, 390 k-points, spin-polarised): 89 s on 16 vCPUs (Intel Xeon).", "PBEsol+U search for the lowest filling of the orbitals, 2 runs (12 atoms, spin-polarised, light settings): 7 s (12 k-points) and 42 s (18 k-points) on 4 vCPUs (Intel Xeon).", "PBEsol+U relaxation, unconverged (12 atoms, 180 k-points, spin-polarised, 31 steps): 4.7 min on 16 vCPUs (Intel Xeon).", "PBEsol+U relaxation (12 atoms, 160 k-points, spin-polarised, 7 steps): 24 s on 16 vCPUs (AMD EPYC).", "PBEsol+U single point with band energies, 3 runs (12 atoms, 390 k-points, spin-polarised): from 44 s (bands at 59 k-points) to 2.1 min (bands at 514 k-points) on 16 vCPUs (Intel Xeon), summing to 3.6 min.", "Together these used 4.3 vCPU-hours."]}}